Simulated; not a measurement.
{"formula": "MgNiGeO4", "space_group": "Imma", "property": "band gap and magnetic moments under pressure", "method": {"name": "r²SCAN+U (U = 2.4 eV on Ni), from cells of slightly less and more volume with the shape and atoms relaxed, at 0 K", "program": "dft", "known_error": "In our tests of r²SCAN on nine mostly stiff crystals without moments, the gap's dE/d ln V was on average 1.0 eV from the measured one and its dE/dP 7 meV per GPa, though a soft crystal's error per GPa can be many times that, and those tests say nothing of a magnet's slopes."}, "notes": ["The remaining notes are on the crystal's structure and ground state.", "In our tests on oxides of divalent Mn or Ni, the gap in r²SCAN with a U was mostly too narrow, by up to 1.8 eV.", "r²SCAN+U can choose the wrong magnetic order, or give one to a crystal that really has none."], "structure": {"cell": {"a": 5.808, "b": 5.851, "c": 8.236}, "sites": [["Mg", "4a", 0, 0, 0], ["Ni", "4c", 0.25, 0.25, 0.25], ["Ge", "4e", 0, 0.25, 0.6227], ["O", "8h", 0, 0.0024, 0.749], ["O", "8i", 0.2488, 0.25, 0]], "relaxed_in": "r²SCAN+U (U = 2.4 eV on Ni)", "starting_structure": "a calculated one from the Alexandria database"}, "values": {"gap_slope_with_pressure_meV_per_GPa": 25.1, "gap_slope_with_log_volume_eV": -4.82, "least_direct_gap_slope_with_log_volume_eV": -4.82, "log_moment_slope_with_log_volume": 0.01, "hydrostatic_bulk_modulus_GPa": 192}, "ground_state": {"method": "r²SCAN+U", "program": "dft", "energy_above_hull_meV_per_atom": 0, "band_gap_eV": 3.09, "magnetic_order": "antiferromagnetic"}, "notes_on_the_results": {"notes": ["With 2% less and more volume (steps of 0.02 in ln V), and the shape and atoms relaxed, in the same magnetic order, the pressure changes by +4.01 and −3.67 GPa, which is a bulk modulus of 192 GPa. Each 1% of volume changes a by 0.34%, b by 0.33% and c by 0.33%.", "The r²SCAN+U gap changes by +96 meV when squeezed and by −97 meV when stretched, so dE/d ln V is −4.82 eV and dE/dP is 25.1 meV per GPa.", "The gap stays direct, so the least direct gap has nearly the same slope.", "The integral of the spin density's size, which is 0.29 μB per atom, changes by −0.02% when squeezed and by +0.02% when stretched, so d ln m/d ln V is 0.01."]}, "run_times": {"this_property": ["r²SCAN+U relaxation in a fixed cell, 6 runs (28 atoms, 150 k-points, spin-polarised): from 30 s (1 step) to 54 s (4 steps) on 16 vCPUs (AMD EPYC), summing to 4.2 min.", "r²SCAN+U single point with band energies, 3 runs (28 atoms, 150 k-points, bands at 47 k-points, spin-polarised): 22 to 26 s each on 16 vCPUs (AMD EPYC), summing to 70 s.", "Together these used 87 vCPU-minutes."]}}